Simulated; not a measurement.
{"case": "Al in place of Ge at the interface of GeO₂ on Ge(111)", "method": "The results below are calculated by density functional theory, and not measured. Each follows the name of its functional. The learned potential PET-MAD relaxed 280 starting structures. From its lowest and displacements of the best, r²SCAN in our DFT code (PAW, 500 eV, Gaussian smearing of 0.1 eV) relaxed 25 to 0.02 eV/Å on a shifted 3×3 k-mesh, and gave the listed sites' values on 6×6. The slab has a dipole correction. Its two ends are held, at the distance that PET-MAD's relaxation or else the clean cell gave, unless r²SCAN's stress across it was over 0.3 GPa and so reset that. HSE06, also in our DFT code, ran on the whole cell at r²SCAN's structures. Its value is its difference from r²SCAN on 3×3, added to r²SCAN's. Taking that on 2×2 instead moves the energies and shifts that are given by up to 0.06 eV. A site has spin only where a moment is given. Nothing has spin–orbit coupling.", "check_against_measurements": "This method failed its check against measurements: at Si/SiO₂, r²SCAN missed six segregation energies from silicon's interior by 0.46 eV (root mean square), binding all five donors and acceptors 0.4 to 0.5 eV too weakly, and HSE06 did no better. Four energies that involve the oxide's interior put the dopant 2.5 to 4.6 eV too high there, and five potential steps missed measured changes in the band offset, mostly at unknown densities of dopant, by 1.06 eV, against 0.64 eV for guessing no change. No measurement tested the offsets themselves, which site is lowest, or any interface but SiO₂ on Si and on SiC.", "numerical_checks": "In 13 cases at insulators, r²SCAN single points in VASP came within 0.06 eV of our DFT code's for one segregation energy each and any shift, and a finer k-mesh moved those by up to 0.03 eV. A longer search found one lower site for that energy, of N by 0.18 eV, and a form of Se in Si that only a dense sheet can take.", "limits": "This is one ordered interface at 0 K, with one dopant atom in each cell. It has no steps, dislocations, vacancies, clusters or second phases, which can dominate a real sample, and nothing tests whether so much of the dopant would dissolve.", "interface": "Calculated figures here are r²SCAN's, unless another method is named. The slab has 31 Å of Ge(111), at r²SCAN's lattice constant (a = 5.676 Å), under 16 Å of GeO₂. The oxide is one small network of GeO₄ tetrahedra, of about 3.8 g/cm³ on average, which stands in for the glass but repeats with the cell. The middle of its widest cage is about 2.7 Å from the nearest atom. No bond dangles, and hydrogen closes both outer faces. The cell has four Ge atoms that bond both to O and to the semiconductor, with which they are counted. They lie in one plane, and each has one O neighbour. It is from 96 networks that were annealed by switching bonds under a model of springs. Of the denser ones, the learned potential PET-MAD picked and annealed four of low energy, and r²SCAN's energies chose among those. A real interface has many local structures, and this is only one. It was relaxed in r²SCAN with its top free, and its outer atoms at both ends are held from then on. Two dozen coolings of 3 ps with PET-MAD, which began at 700 to 1900 K, all returned to it.", "definitions": "The segregation energy is that of the cell with Al on the lowest site found at the interface, less that with it on the lowest found in one side's interior, both in place of Ge. It is negative where the dopant prefers the interface, which reaches from about 4.4 Å under the boundary to 4.0 Å over it. The boundary is the height at which Ge, below, meets GeO₂. The energies in sites count from that lowest site at the interface. Every cell is neutral and has one dopant, so in an interior too the dopants form a sheet. Its carriers can pass to the other side, 1 to 2 nm away, so that reference isn't a bulk crystal's at a set Fermi level. The shift, or potential step, is the rise that the dopant gives to the bands of GeO₂ against those of Ge, from the electrostatic potential at each side's deep atoms. Al was also tried in place of O or as an interstitial, with DFT only where the potential put that near the lowest. Sites that replace different atoms are compared at the chemical potentials that the crystals Ge and GeO₂ set, which is the oxygen-poor limit, with silica or germania in the quartz form.", "warnings": ["There is no value at a lower density, so how far the results are from a lone dopant's is untested.", "Some of these results are doubtful; see the notes after them."], "dopant_density_in_1e14_per_cm2": 1.79, "segregation_energy_eV": {"from the interior of Ge": {"r2SCAN": -3.04, "HSE06": -2.85}, "from the interior of GeO₂": {"r2SCAN": null, "HSE06": null}}, "potential_step_eV": {"r2SCAN": 1.43, "HSE06": 1.53}, "lowest_site_at_the_interface": {"relaxed_in": "r2SCAN", "place": "the interface", "sort": "in place of Ge", "height_over_the_boundary_A": 1.9, "neighbours": "4 O at 1.73 to 1.79 Å", "replaces_atom": 87}, "partition_energy_eV": {"inside GeO₂ less inside Ge": {"r2SCAN": null, "HSE06": null}}, "sites": [{"relaxed_in": "r2SCAN", "place": "the interior of Ge", "sort": "in place of Ge", "height_over_the_boundary_A": -14.8, "neighbours": "4 Ge at 2.43 to 2.46 Å", "replaces_atom": 38, "counts_as_the_interface": false, "energy_eV": {"r2SCAN": 3.04, "HSE06": 2.85}}, {"relaxed_in": "r2SCAN", "place": "the sixth atomic layer of Ge", "sort": "in place of Ge", "height_over_the_boundary_A": -8.2, "neighbours": "4 Ge at 2.44 to 2.47 Å", "replaces_atom": 23, "counts_as_the_interface": false, "energy_eV": {"r2SCAN": 3.01}, "raises_the_upper_ends_levels_against_the_lowers_by_eV": {"r2SCAN": 0.11}}, {"relaxed_in": "r2SCAN", "place": "the third atomic layer of Ge", "sort": "in place of Ge", "height_over_the_boundary_A": -3.9, "neighbours": "4 Ge at 2.47 to 2.51 Å", "replaces_atom": 12, "counts_as_the_interface": true, "energy_eV": {"r2SCAN": 2.9}, "potential_step_eV": {"r2SCAN": 0.28}}, {"relaxed_in": "r2SCAN", "place": "the first atomic layer of Ge", "sort": "in place of Ge", "height_over_the_boundary_A": -0.6, "neighbours": "1 O at 1.71 Å and 3 Ge at 2.48 to 2.52 Å", "replaces_atom": 2, "counts_as_the_interface": true, "energy_eV": {"r2SCAN": 1.83}, "potential_step_eV": {"r2SCAN": 0.31}}, {"relaxed_in": "r2SCAN", "place": "the interface", "sort": "in place of Ge", "height_over_the_boundary_A": 1.9, "neighbours": "4 O at 1.73 to 1.79 Å", "replaces_atom": 87, "counts_as_the_interface": true, "energy_eV": {"r2SCAN": 0.0, "HSE06": 0.0}, "potential_step_eV": {"r2SCAN": 1.43, "HSE06": 1.53}}, {"relaxed_in": "r2SCAN", "place": "the interface", "sort": "in place of Ge", "height_over_the_boundary_A": 2.4, "neighbours": "4 O at 1.72 to 1.78 Å", "replaces_atom": 96, "counts_as_the_interface": true, "energy_eV": {"r2SCAN": 0.07, "HSE06": 0.11}, "potential_step_eV": {"r2SCAN": 2.14, "HSE06": 2.28}}, {"relaxed_in": "r2SCAN", "place": "the interface", "sort": "in place of Ge", "height_over_the_boundary_A": 2.5, "neighbours": "4 O at 1.72 to 1.78 Å", "replaces_atom": 89, "counts_as_the_interface": true, "energy_eV": {"r2SCAN": 0.11}, "potential_step_eV": {"r2SCAN": 2.19}}, {"relaxed_in": "r2SCAN", "place": "the interior of GeO₂", "sort": "in place of Ge", "height_over_the_boundary_A": 6.8, "neighbours": "4 O at 1.74 to 1.77 Å", "replaces_atom": 97, "moment_muB": {"r2SCAN": 0.5}, "counts_as_the_interface": false, "energy_eV": {"r2SCAN": 0.97}, "raises_the_upper_ends_levels_against_the_lowers_by_eV": {"r2SCAN": 2.49}}, {"relaxed_in": "r2SCAN", "place": "the interior of GeO₂", "sort": "in place of Ge", "height_over_the_boundary_A": 6.8, "neighbours": "4 O at 1.74 to 1.77 Å", "replaces_atom": 90, "moment_muB": {"r2SCAN": 0.5}, "counts_as_the_interface": false, "energy_eV": {"r2SCAN": 0.9}, "raises_the_upper_ends_levels_against_the_lowers_by_eV": {"r2SCAN": 2.35}}], "change_in_an_electrons_potential_energy": {"about": "In r²SCAN, with the dopant on that lowest site: the median over the other atoms in slices of 4 Å, against the deep atoms of Ge.", "height_over_the_boundary_A": [-31, -26, -22, -18, -14, -10, -6, -2, 2, 6, 10, 14], "eV": [-0.02, -0.01, 0.0, 0.02, 0.04, 0.08, 0.15, 0.29, 1.48, 1.42, 1.43, 1.42]}, "why_null": ["For r²SCAN's segregation energy from GeO₂, HSE06's segregation energy from GeO₂, r²SCAN's partition energy and HSE06's partition energy: inside GeO₂ the dopant trades charge with Ge, so that its energy there is largely that of charging the slab, and depends on its depth."], "structures": {"about": "Cartesian positions in Å, both relaxed in r²SCAN. The doped one has the lowest site at the interface, and began from PET-MAD's relaxed structure. Atoms count from 1.", "cell": [[8.0271, 0.0, 0.0], [-4.0135, 6.9517, 0.0], [0.0, 0.0, 63.1254]], "boundary_z": 39.14, "held_atoms": [73, 74, 75, 76, 77, 78, 79, 80, 81, 82, 83, 84, 92, 93, 99, 102, 104, 105, 106, 107, 124, 128, 132, 133, 143], "clean": ["Ge 3.989 6.809 38.329", "Ge 2.090 3.578 38.318", "Ge -1.984 3.490 38.192", "Ge 0.018 6.885 38.303", "Ge 0.041 4.616 37.440", "Ge 4.060 4.595 37.314", "Ge 6.041 1.121 37.573", "Ge 1.992 1.168 37.739", "Ge 0.032 4.603 35.006", "Ge 4.028 4.623 34.913", "Ge 6.031 1.146 35.096", "Ge 2.008 1.149 35.202", "Ge 4.006 2.269 34.249", "Ge 2.009 5.803 34.192", "Ge -1.971 5.813 34.237", "Ge 0.023 2.275 34.252", "Ge 4.017 2.280 31.787", "Ge 2.015 5.793 31.746", "Ge -1.982 5.802 31.778", "Ge 0.021 2.286 31.792", "Ge 4.031 6.937 30.941", "Ge 2.018 3.460 30.967", "Ge 6.032 3.462 30.998", "Ge 0.011 6.940 30.919", "Ge 4.028 6.940 28.489", "Ge 2.018 3.461 28.506", "Ge 6.032 3.463 28.527", "Ge 0.010 6.941 28.473", "Ge 0.008 4.617 27.683", "Ge 4.026 4.619 27.686", "Ge 6.033 1.154 27.678", "Ge 2.015 1.152 27.667", "Ge 0.008 4.620 25.224", "Ge 4.025 4.621 25.227", "Ge 6.031 1.153 25.221", "Ge 2.015 1.151 25.213", "Ge 4.022 2.309 24.398", "Ge 2.015 5.784 24.410", "Ge -1.999 5.783 24.403", "Ge 0.007 2.309 24.393", "Ge 4.021 2.310 21.941", "Ge 2.014 5.785 21.949", "Ge -2.000 5.784 21.945", "Ge 0.006 2.310 21.938", "Ge 4.019 6.944 21.124", "Ge 2.013 3.470 21.123", "Ge 6.025 3.470 21.120", "Ge 0.006 6.944 21.125", "Ge 4.018 6.945 18.666", "Ge 2.012 3.471 18.665", "Ge 6.024 3.471 18.663", "Ge 0.005 6.946 18.667", "Ge 0.003 4.630 17.845", "Ge 4.016 4.630 17.844", "Ge 6.023 1.154 17.846", "Ge 2.010 1.154 17.847", "Ge 0.002 4.631 15.387", "Ge 4.016 4.631 15.387", "Ge 6.023 1.155 15.388", "Ge 2.009 1.155 15.389", "Ge 4.014 2.315 14.568", "Ge 2.008 5.791 14.567", "Ge -2.006 5.791 14.568", "Ge 0.001 2.315 14.569", "Ge 4.014 2.316 12.113", "Ge 2.007 5.792 12.112", "Ge -2.006 5.792 12.112", "Ge 0.001 2.316 12.113", "Ge 4.013 6.951 11.293", "Ge 2.006 3.475 11.294", "Ge 6.019 3.475 11.294", "Ge -0.001 6.951 11.293", "Ge 0.000 0.000 8.849", "Ge 2.007 3.476 8.849", "Ge -2.007 3.476 8.849", "Ge 4.014 0.000 8.849", "Ge 0.000 4.634 8.030", "Ge 4.014 4.634 8.030", "Ge 6.020 1.159 8.030", "Ge 2.007 1.159 8.030", "H 0.000 4.634 6.500", "H 4.014 4.634 6.500", "H 6.020 1.159 6.500", "H 2.007 1.159 6.500", "Ge 0.819 3.302 46.468", "Ge -0.225 0.699 51.177", "Ge 3.051 5.190 41.016", "Ge -2.740 5.657 49.113", "Ge 4.597 0.037 41.580", "Ge 4.655 5.844 46.004", "Ge 6.588 1.130 46.035", "Ge 0.219 2.417 53.758", "Ge 4.401 0.467 53.675", "Ge -0.199 2.610 43.571", "Ge 4.804 0.838 50.462", "Ge 5.526 3.372 41.502", "Ge 3.877 2.659 45.828", "Ge 3.012 3.385 50.022", "Ge 3.092 3.035 55.090", "Ge 2.286 0.831 43.646", "Ge 3.731 4.866 52.711", "Ge -1.474 4.986 54.065", "Ge 0.360 4.909 49.068", "H 1.716 6.843 54.083", "H 3.394 3.187 56.564", "H -2.091 4.352 55.297", "H -0.978 1.735 54.388", "O 2.319 3.895 40.071", "O -2.572 5.091 52.698", "O 0.729 1.682 52.252", "O 3.884 4.625 49.150", "O 1.149 6.408 49.457", "O -0.789 6.742 42.628", "O 0.906 0.185 49.966", "O 1.033 1.671 42.746", "O 4.045 0.384 51.962", "O 5.051 1.705 41.415", "O 0.356 4.739 47.329", "O -0.219 1.980 46.969", "O 1.894 5.946 42.100", "O -1.057 3.610 42.450", "O 4.984 1.532 46.607", "O 1.298 3.554 49.700", "O 4.349 2.134 54.256", "O 3.399 2.016 44.284", "O 6.382 1.605 50.666", "O 2.485 2.900 46.859", "O 1.523 2.299 54.918", "O 4.719 4.168 45.519", "O -2.551 6.874 44.873", "O 3.276 3.492 51.751", "O 3.129 4.636 54.335", "O -0.948 6.601 54.472", "O 4.247 4.433 42.058", "O -2.077 3.918 39.911", "O 6.633 1.586 44.342", "O -1.274 4.900 49.711", "O 3.750 6.506 40.081", "O 3.683 1.842 49.569", "O 0.090 6.415 40.017", "O 0.609 3.620 44.761", "O 3.026 6.309 52.032", "O -0.063 4.128 53.464", "O 2.983 6.380 46.181", "O -2.445 6.084 47.457"], "doped": ["Ge 4.010 6.803 38.283", "Ge 2.111 3.587 38.264", "Ge -1.959 3.491 38.143", "Ge 0.019 6.886 38.251", "Ge 0.058 4.617 37.320", "Ge 4.083 4.598 37.202", "Ge 6.054 1.118 37.461", "Ge 2.002 1.173 37.572", "Ge 0.035 4.617 34.893", "Ge 4.047 4.619 34.807", "Ge 6.030 1.146 34.988", "Ge 2.008 1.158 35.061", "Ge 4.015 2.267 34.105", "Ge 2.026 5.802 34.065", "Ge -1.962 5.820 34.090", "Ge 0.018 2.284 34.117", "Ge 4.026 2.283 31.644", "Ge 2.025 5.793 31.615", "Ge -1.975 5.802 31.633", "Ge 0.022 2.292 31.655", "Ge 4.038 6.941 30.798", "Ge 2.025 3.461 30.824", "Ge 6.039 3.464 30.844", "Ge 0.023 6.940 30.776", "Ge 4.035 6.942 28.343", "Ge 2.024 3.462 28.361", "Ge 6.038 3.465 28.374", "Ge 0.020 6.941 28.328", "Ge 0.016 4.617 27.530", "Ge 4.032 4.620 27.535", "Ge 6.042 1.154 27.525", "Ge 2.025 1.151 27.519", "Ge 0.015 4.621 25.069", "Ge 4.030 4.622 25.073", "Ge 6.038 1.153 25.066", "Ge 2.022 1.151 25.061", "Ge 4.030 2.309 24.241", "Ge 2.022 5.784 24.250", "Ge -1.992 5.783 24.246", "Ge 0.015 2.308 24.237", "Ge 4.027 2.310 21.782", "Ge 2.020 5.785 21.788", "Ge -1.994 5.784 21.785", "Ge 0.013 2.310 21.779", "Ge 4.025 6.943 20.960", "Ge 2.019 3.470 20.959", "Ge 6.032 3.469 20.958", "Ge 0.012 6.944 20.962", "Ge 4.023 6.945 18.500", "Ge 2.017 3.471 18.499", "Ge 6.030 3.470 18.498", "Ge 0.010 6.945 18.501", "Ge 0.009 4.629 17.676", "Ge 4.022 4.629 17.675", "Ge 6.029 1.153 17.677", "Ge 2.015 1.153 17.678", "Ge 0.006 4.631 15.216", "Ge 4.020 4.631 15.216", "Ge 6.026 1.155 15.217", "Ge 2.013 1.155 15.218", "Ge 4.019 2.314 14.394", "Ge 2.012 5.790 14.393", "Ge -2.002 5.790 14.393", "Ge 0.005 2.314 14.394", "Ge 4.017 2.315 11.936", "Ge 2.010 5.791 11.936", "Ge -2.004 5.791 11.936", "Ge 0.003 2.315 11.936", "Ge 4.015 6.951 11.114", "Ge 2.009 3.475 11.114", "Ge 6.022 3.475 11.114", "Ge 0.002 6.951 11.114", "Ge 0.000 0.000 8.668", "Ge 2.007 3.476 8.668", "Ge -2.007 3.476 8.668", "Ge 4.014 0.000 8.668", "Ge 0.000 4.634 7.849", "Ge 4.014 4.634 7.849", "Ge 6.020 1.159 7.849", "Ge 2.007 1.159 7.849", "H 0.000 4.634 6.319", "H 4.014 4.634 6.319", "H 6.020 1.159 6.319", "H 2.007 1.159 6.319", "Ge 0.818 3.328 46.429", "Ge -0.227 0.700 51.174", "Al 3.051 5.203 40.983", "Ge -2.748 5.663 49.095", "Ge 4.586 0.065 41.517", "Ge 4.661 5.868 45.973", "Ge 6.587 1.155 45.993", "Ge 0.219 2.417 53.758", "Ge 4.401 0.467 53.675", "Ge -0.199 2.636 43.533", "Ge 4.800 0.840 50.459", "Ge 5.529 3.374 41.443", "Ge 3.882 2.683 45.784", "Ge 3.008 3.391 50.014", "Ge 3.092 3.035 55.090", "Ge 2.289 0.854 43.613", "Ge 3.730 4.867 52.710", "Ge -1.474 4.986 54.065", "Ge 0.357 4.913 49.050", "H 1.716 6.843 54.083", "H 3.394 3.187 56.564", "H -2.091 4.352 55.297", "H -0.978 1.735 54.388", "O 2.318 3.962 39.923", "O -2.572 5.088 52.698", "O 0.727 1.684 52.250", "O 3.877 4.630 49.138", "O 1.143 6.411 49.452", "O -0.815 6.794 42.547", "O 0.903 0.185 49.962", "O 1.032 1.689 42.720", "O 4.044 0.387 51.961", "O 5.053 1.715 41.184", "O 0.362 4.755 47.308", "O -0.215 2.001 46.924", "O 1.853 5.987 41.960", "O -1.033 3.591 42.362", "O 4.985 1.556 46.570", "O 1.295 3.557 49.682", "O 4.349 2.134 54.256", "O 3.417 2.033 44.237", "O 6.380 1.605 50.661", "O 2.485 2.921 46.809", "O 1.523 2.299 54.918", "O 4.725 4.192 45.485", "O -2.515 6.892 44.857", "O 3.269 3.498 51.744", "O 3.129 4.636 54.335", "O -0.948 6.601 54.472", "O 4.273 4.416 41.930", "O -1.938 3.880 39.831", "O 6.623 1.621 44.302", "O -1.281 4.900 49.684", "O 3.762 6.469 39.944", "O 3.681 1.846 49.565", "O -0.076 6.500 39.941", "O 0.595 3.655 44.724", "O 3.026 6.312 52.033", "O -0.063 4.128 53.464", "O 2.987 6.406 46.130", "O -2.461 6.101 47.441"]}, "notes_on_the_results": {"warnings": ["In r²SCAN a site at the interface is only 0.07 eV over the interface's lowest and gives a shift of +2.14 eV, so the shift hangs on which is taken.", "The doped cell has a partly filled band. So its step includes the band bending in Ge by any carriers that balance the dopant's charge, and isn't a change in the band offset."]}, "run_times": ["r²SCAN relaxation in our DFT code, 9 runs (145 atoms): 192 to 808 s each on 16 vCPUs (AMD EPYC).", "search of the dopant's sites with the learned potential PET-MAD (145 atoms): 553 s on 16 vCPUs (Intel Xeon).", "r²SCAN relaxation in our DFT code, 22 runs (145 to 146 atoms): 325 to 1,302 s each on 32 vCPUs (AMD EPYC).", "r²SCAN single point in our DFT code, 12 runs (2 to 145 atoms): 6 to 359 s each on 16 vCPUs (AMD EPYC).", "r²SCAN single point in our DFT code, 8 runs (145 atoms): 308 to 424 s each on 32 vCPUs (AMD EPYC).", "run in our DFT code that needed a larger machine, 2 runs (145 atoms): 832 to 970 s each on 60 vCPUs (Intel Xeon).", "r²SCAN single point in our DFT code, 2 runs (145 atoms): 728 to 809 s each on 60 vCPUs (AMD EPYC).", "HSE06 single point in our DFT code, 4 runs (145 atoms): 194 to 337 s each on 60 vCPUs (AMD EPYC, Intel Xeon).", "HSE06 single point in our DFT code, 4 runs (145 atoms): 138 to 175 s each on 32 vCPUs (AMD EPYC).", "r²SCAN band edges of a bulk crystal in our DFT code, 2 runs (2 atoms): 4 to 6 s each on 16 vCPUs (AMD EPYC).", "HSE06 band edges of a bulk crystal in our DFT code (2 atoms): 6 s on 16 vCPUs (AMD EPYC)."]}